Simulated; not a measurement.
{"material": "amorphous Si₄₀La₃₇Al₂₃ oxide", "family": "silicate glasses and oxynitrides", "design": {"base": "Al", "second": "Si", "second_percent": 40, "third": "La", "third_percent": 37, "fourth": null, "fourth_percent": 0, "nitrogen": 0}, "nominal_atomic_percent": {"Al": 8.52, "La": 13.7, "O": 62.96, "Si": 14.81}, "method": "One cell of this glass, which learned potentials quenched from the melt and DFT then relaxed. One cell's values scatter about the glass's. Springs kept the hot anions from pairing. So fast a quench leaves more disorder than a real glass has, and the composition may really crystallise or unmix. VASP then calculated the cells in r²SCAN+rVV10 at one k-point, without spin. A cell counts as relaxed if no force is over 0.15 eV/Å. A learned potential proposes how the ions follow a strain or a field, and directions in which it slides are pinned. That can leave one cell's modulus a fifth too high. The moduli are Voigt's averages, an upper bound. Neighbours are counted within 1.32 times the cation's usual distance to its three nearest anions, and their means are over the cations. The mean bond length averages each kind of bond's median. The formation energy is from the elements' crystals and molecules, whose runs had their own cutoff and k-meshes, with no correction. The electrons' responses are plain r²SCAN's. The spectrum is of independent electrons on a finer mesh, with the empty bands raised by HSE06's shift. Tauc's line is fitted where α is 30,000 to 200,000 per cm, and no gap is given where it ends well below the cells' lowest transitions. The index is at 633 nm, from ε∞ in a finite field, with that spectrum's dispersion.", "check_against_measurements": {"summary": "Against measurements on dense films and bulk glasses of oxides and oxynitrides, this method's mean error, and its root-mean-square error in a change, were: density 1% low and 5% (45 cases); Young's modulus 18% low and 21% (29 cases); index 1% high and 3% (34 cases); dielectric constant κ 3% low and 37% (76 cases); Tauc gap 13% low and 23% (31 cases, and 1 with no value). Over amorphous materials of all sorts, they were 1% high and 2% for 50 bond lengths, and 1% high and 13% for 53 coordination numbers. No formation energy or thermal conductivity was compared.", "properties": {"density": {"bar": "met", "least_change_taken_as_resolved": "12%"}, "Young's modulus": {"bar": "missed, with an error in a change of 21% (23% among films), against a bar of 11% and 64% for predicting no change", "least_change_taken_as_resolved": "26%"}, "refractive index": {"bar": "missed, with an error in a change of 4.1% among films, against a bar of 3.5% and 19% for predicting no change", "least_change_taken_as_resolved": "7%"}, "dielectric constant κ": {"bar": "missed, with an error in a change of 37% (45% among films), against a bar of 15% and 90% for predicting no change", "least_change_taken_as_resolved": "45%"}, "Tauc gap": {"bar": "missed, with an error in a change of 23%, against a bar of 9% and 39% for predicting no change", "least_change_taken_as_resolved": "26%"}, "mean bond length": {"bar": "missed, with an error in a change of 2.7% among films, against a bar of 2% and 22% for predicting no change", "least_change_taken_as_resolved": "4%"}, "mean coordination number": {"bar": "missed, with an error in a change of 13% (15% among films), against a bar of 10% and 69% for predicting no change", "least_change_taken_as_resolved": "17%"}}}, "known_limit": "In the comparison with measurements, five of nine films with much La or Zr had a calculated κ of 1.6 to 1.8 times the measured one, though two of LaLuO₃ had a third too little. So a rise in κ that comes from adding either may not be real.", "atoms_in_the_cell": {"Al": 8, "La": 14, "O": 63, "Si": 15}, "density_g_per_cm3": 4.349, "youngs_modulus_gpa": 90.878, "mean_coordination": 5.351, "mean_bond_length_angstrom": 2.116, "formation_energy_ev_per_atom": -3.375, "static_dielectric_constant": 11.968, "refractive_index": 1.779, "tauc_gap_ev": 6.362, "bulk_modulus_gpa": 76.364, "shear_modulus_gpa": 34.909, "electronic_dielectric_constant": 3.11, "hse06_gap_between_levels_at_gamma_ev": 5.683, "failures": [], "structure_from_the_learned_potential": {"cubic_cell_side_angstrom": 11.1, "positions_angstrom": {"Al": [[3.708, 7.361, 1.149], [5.233, 2.057, 8.624], [10.845, 3.495, 4.589], [0.214, 4.596, 10.383], [5.575, 10.34, 5.076], [8.805, 5.15, 9.079], [3.533, 1.512, 0.905], [8.546, 4.994, 6.055]], "La": [[3.216, 10.892, 6.999], [4.903, 9.912, 10.294], [2.914, 10.121, 2.674], [8.928, 4.106, 1.365], [9.356, 7.788, 10.868], [5.116, 4.28, 0.845], [0.618, 0.045, 10.972], [5.398, 5.092, 7.593], [0.871, 5.978, 2.452], [3.981, 7.183, 4.749], [10.387, 1.93, 7.514], [3.283, 3.064, 4.301], [8.241, 8.058, 4.231], [8.375, 0.764, 3.137]], "O": [[5.312, 0.922, 0.65], [4.385, 5.361, 9.665], [0.747, 10.076, 4.36], [6.042, 7.541, 3.55], [0.724, 6.286, 6.979], [6.207, 8.387, 8.966], [8.111, 5.498, 10.644], [9.483, 9.946, 3.368], [2.802, 9.359, 8.643], [7.68, 1.793, 5.019], [4.564, 0.497, 8.731], [0.974, 0.41, 6.621], [5.334, 6.593, 1.164], [2.84, 7.674, 2.627], [3.263, 5.385, 6.529], [2.071, 6.832, 9.241], [5.045, 8.966, 1.525], [9.239, 11.074, 6.893], [1.162, 3.838, 5.814], [5.669, 7.202, 6.625], [10.08, 4.609, 3.333], [0.702, 9.726, 1.842], [7.235, 0.259, 10.178], [7.705, 7.927, 1.617], [6.958, 10.134, 4.097], [10.265, 1.935, 1.994], [1.824, 6.025, 4.579], [0.584, 8.903, 10.11], [7.865, 8.709, 6.794], [3.053, 10.951, 0.415], [0.503, 3.663, 0.732], [5.128, 0.965, 5.386], [10.434, 8.644, 7.086], [10.811, 1.616, 4.689], [4.685, 5.158, 3.628], [3.399, 2.719, 10.726], [9.43, 6.519, 5.954], [1.861, 4.398, 9.565], [9.346, 10.231, 0.341], [7.789, 4.908, 7.669], [10.681, 7.764, 3.27], [8.845, 9.578, 9.042], [7.68, 2.079, 1.023], [4.051, 2.659, 2.206], [9.642, 3.677, 5.921], [3.76, 3.01, 8.195], [1.168, 3.416, 3.237], [7.241, 5.41, 4.927], [6.142, 2.695, 10.02], [2.857, 5.784, 0.567], [3.116, 8.335, 10.939], [9.733, 6.637, 8.622], [5.566, 9.818, 6.776], [10.098, 3.964, 9.319], [1.746, 1.464, 1.587], [6.868, 4.216, 2.581], [1.43, 1.799, 9.08], [5.659, 3.44, 5.034], [2.36, 0.907, 4.504], [4.004, 9.612, 4.705], [10.843, 6.023, 0.227], [6.272, 2.448, 7.286], [9.814, 0.911, 9.603]], "Si": [[2.867, 5.681, 10.024], [6.191, 4.636, 3.973], [1.698, 5.364, 6.057], [6.301, 2.065, 5.716], [6.139, 7.815, 1.955], [9.13, 9.597, 7.41], [2.593, 2.846, 9.333], [0.639, 2.576, 1.932], [6.634, 1.523, 11.065], [0.858, 0.508, 5.011], [2.044, 8.403, 9.696], [10.386, 7.01, 7.17], [8.8, 10.871, 10.076], [6.303, 8.502, 7.385], [10.95, 9.353, 3.152]]}}, "structure_relaxed_by_dft": {"cubic_cell_side_angstrom": 11.108, "positions_angstrom": {"Al": [[3.723, 7.377, 1.146], [5.239, 2.064, 8.636], [10.854, 3.491, 4.593], [0.223, 4.605, 10.397], [5.581, 10.361, 5.081], [8.81, 5.144, 9.092], [3.53, 1.52, 0.902], [8.55, 4.988, 6.06]], "La": [[3.226, 10.906, 7.005], [4.903, 9.922, 10.297], [2.908, 10.129, 2.668], [8.938, 4.094, 1.362], [9.381, 7.799, 10.88], [5.12, 4.279, 0.855], [0.607, 0.055, 10.991], [5.403, 5.096, 7.581], [0.888, 5.972, 2.449], [3.978, 7.196, 4.741], [10.392, 1.931, 7.514], [3.285, 3.069, 4.316], [8.244, 8.055, 4.249], [8.4, 0.757, 3.157]], "O": [[5.299, 0.922, 0.65], [4.398, 5.365, 9.656], [0.748, 10.069, 4.379], [6.063, 7.53, 3.547], [0.718, 6.284, 6.99], [6.192, 8.404, 8.977], [8.125, 5.475, 10.667], [9.491, 9.937, 3.4], [2.822, 9.356, 8.627], [7.674, 1.831, 5.001], [4.564, 0.506, 8.743], [0.988, 0.43, 6.625], [5.342, 6.593, 1.161], [2.842, 7.68, 2.625], [3.266, 5.383, 6.533], [2.076, 6.839, 9.243], [5.056, 8.963, 1.524], [9.245, 11.082, 6.895], [1.166, 3.834, 5.819], [5.657, 7.218, 6.623], [10.079, 4.592, 3.331], [0.693, 9.751, 1.853], [7.232, 0.255, 10.193], [7.728, 7.914, 1.607], [6.967, 10.147, 4.104], [10.283, 1.919, 1.967], [1.821, 6.029, 4.585], [0.599, 8.924, 10.116], [7.866, 8.707, 6.807], [3.049, 10.96, 0.42], [0.515, 3.693, 0.749], [5.123, 0.979, 5.389], [10.435, 8.646, 7.089], [10.816, 1.606, 4.676], [4.678, 5.167, 3.637], [3.412, 2.724, 10.73], [9.428, 6.517, 5.962], [1.87, 4.404, 9.577], [9.35, 10.237, 0.341], [7.797, 4.906, 7.677], [10.689, 7.753, 3.251], [8.851, 9.586, 9.048], [7.672, 2.071, 1.044], [4.046, 2.662, 2.214], [9.661, 3.676, 5.935], [3.761, 3.01, 8.193], [1.162, 3.41, 3.248], [7.245, 5.413, 4.939], [6.15, 2.697, 10.036], [2.869, 5.796, 0.564], [3.13, 8.345, 10.941], [9.731, 6.637, 8.633], [5.576, 9.841, 6.779], [10.117, 3.97, 9.33], [1.754, 1.476, 1.572], [6.869, 4.23, 2.583], [1.425, 1.811, 9.101], [5.65, 3.459, 5.055], [2.363, 0.905, 4.488], [4.012, 9.62, 4.708], [10.868, 6.042, 0.225], [6.282, 2.451, 7.299], [9.807, 0.925, 9.61]], "Si": [[2.88, 5.691, 10.026], [6.188, 4.646, 3.981], [1.697, 5.365, 6.065], [6.3, 2.08, 5.723], [6.158, 7.809, 1.949], [9.131, 9.601, 7.415], [2.597, 2.857, 9.341], [0.644, 2.583, 1.931], [6.632, 1.518, 11.083], [0.863, 0.505, 5.009], [2.059, 8.412, 9.695], [10.385, 7.011, 7.179], [8.801, 10.88, 10.082], [6.297, 8.516, 7.391], [10.96, 9.348, 3.167]]}}, "run_times": ["melt and quench on the learned potential PET-MAD-S 1.6 (with VASP's single points, to correct its pressure), 6 runs (97 to 100 atoms): 5,724 to 6,327 s each on 4 vCPUs (AMD EPYC, Intel Xeon).", "r²SCAN+rVV10 relaxation in VASP, 6 runs (97 to 100 atoms): 362 to 1,208 s each on 16 vCPUs (AMD EPYC).", "r²SCAN response to a field in VASP, 4 runs (97 to 100 atoms): 1,302 to 3,012 s each on 16 vCPUs (AMD EPYC, Intel Xeon).", "r²SCAN+rVV10 force constants in VASP, 4 runs (97 to 100 atoms): 553 to 1,415 s each on 16 vCPUs (AMD EPYC, Intel Xeon).", "r²SCAN+rVV10 elastic constants in VASP, 6 runs (97 to 100 atoms): 1,066 to 1,829 s each on 16 vCPUs (AMD EPYC, Intel Xeon).", "HSE06 levels in VASP, 4 runs (97 to 100 atoms): 196 to 340 s each on 16 vCPUs (AMD EPYC, Intel Xeon).", "r²SCAN optical spectrum in VASP, 4 runs (97 to 100 atoms): 609 to 1,158 s each on 16 vCPUs (AMD EPYC, Intel Xeon).", "r²SCAN response to a field in VASP (again, by damped steps, as the Born charges had missed their sum rule), 2 runs (97 to 100 atoms): 1,228 to 2,667 s each on 16 vCPUs (AMD EPYC, Intel Xeon)."]}